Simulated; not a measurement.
{"formula": "NaTa3O8", "space_group": "Ibam", "property": "point defect", "of": {"defect": "W on Ta's site", "site": ["Ta", "8j", 0.2395, 0.2628, 0]}, "method": {"name": "HSE06 supercell at one k-point, with the atoms held where r²SCAN left them after a search in PBEsol, and corrected for its size, with a higher spin's energy counted from its closed shell's by a second code", "program": "VASP 6.6.1, with our DFT code for the band gap and the permittivities, our DFT code for the energy of a higher spin against its closed shell, and pydefect 0.10.1 for the correction", "known_error": "Twenty donors' levels were 0.13 eV from measured ones on average, but the eight deeper than 0.1 eV were 0.3 off and the worst 1.2. None of those checks against measurement had a state whose energy was counted from its closed shell's by a second code, as one is here."}, "notes": ["Charges from +1 to −1 were calculated, in a supercell of 96 atoms whose images lie 10.1 Å apart. There, at one mean-value k-point, away from Γ, VASP relaxed eleven defect structures with PBEsol, and then, with r²SCAN, the best at each charge that the defect held. A relaxation stops, often at its first step in the second functional, once it is predicted to gain under 4 meV more in the first or 8 meV in the second, and that gain is counted. One that runs out of steps may have up to 50 meV left. The size correction (after Kumagai and Oba) uses a static permittivity of 22 to 74 by axis. Of two sites it is on the one that is lowest at a charge of +1, by 0.04 eV in PBEsol. Its other charges were started only there, and on another site its levels may differ.", "Where W has a partly filled d or f shell, its levels are less sure, since its structures and spins come from semilocal functionals, and a hybrid too can misplace such a shell.", "In such a compound of Ta, HSE06's gap may be too wide as well as too narrow, and the levels' depths err with it.", "Spin–orbit coupling is left out, though it is strong in the 5d shell of W, so any level or spin that involves that shell is less sure.", "The remaining notes are on the crystal's structure and ground state.", "A real form can lie above another if it is made at high pressure or temperature. DFT can also misrank two forms, as r²SCAN puts rutile above anatase, and hcp Co above bcc.", "In a wide-gap oxide of Ti, V, Nb, Ta, Mo or W, the gap in r²SCAN is typically 0 to 15% below the measured edge of absorption, by our tests."], "caution": "Some of these results are doubtful; see the notes after them.", "values": {"host_band_gap_eV": 4.23, "stable_charges": [1, 0, -1], "transition_levels": [{"charges": "+1/0", "above_valence_band_eV": 3.2, "below_conduction_band_eV": 1.03}, {"charges": "0/-1", "above_valence_band_eV": 4.0, "below_conduction_band_eV": 0.23}]}, "structure": {"cell": {"a": 7.244, "b": 10.411, "c": 7.024}, "sites": [["Na", "4a", 0, 0, 0.25], ["Ta", "4b", 0.5, 0, 0.25], ["Ta", "8j", 0.2395, 0.2628, 0], ["O", "8j", 0.0112, 0.8272, 0], ["O", "8j", 0.115, 0.4298, 0], ["O", "16k", 0.1947, 0.358, 0.2968]], "relaxed_in": "r²SCAN", "starting_structure": "a measured one from the Crystallography Open Database"}, "ground_state": {"method": "r²SCAN", "program": "our DFT code", "energy_above_hull_meV_per_atom": 8, "magnetic_order": "none"}, "notes_on_the_results": {"notes": ["VASP then ran HSE06 on three of the defect's structures and on the perfect cell, with the atoms held. Those are the states that were stable in r²SCAN or might become so, with any other spin that lay lowest in PBEsol but that neither of the two could hold, and the hybrid hasn't tested any other charge. The valence-band top is the perfect cell's highest level, moved by r²SCAN's step from its k-point to the true top, and the gap of 4.2 eV is HSE06's by our DFT code. These values leave out spin–orbit coupling, which hardly changes the ground state's gap.", "As the Fermi level rises through the gap, the defect's charge goes from +1 to 0, then −1. (+1/0) lies 3.20 eV above the valence-band top and 1.03 eV below the conduction-band bottom. (0/−1) lies 4.00 eV above the valence-band top and 0.23 eV below the conduction-band bottom.", "At a charge of +1, it has 7 O at 1.86 to 2.30 Å, where Ta had 7 O at 1.93 to 2.33 Å. At a charge of 0, with one unpaired electron and 81% of the atoms' spin on one W, it has 7 O at 1.91 to 2.32 Å, where Ta had 7 O at 1.93 to 2.33 Å. At a charge of −1, with two unpaired electrons and 68% of the atoms' spin on one W, it has 7 O at 1.94 to 2.34 Å, where Ta had 7 O at 1.93 to 2.33 Å.", "Where a closed shell's last filled and first empty orbitals lay close in energy and were at least partly localised, our DFT code relaxed it in r²SCAN both without spin and as a triplet. For the charge of −1, where they lay 0.33 eV apart, the triplet was then relaxed in VASP too, and there it lies 0.01 eV lower than the closed shell. So the spin at −1 is unsure in r²SCAN. Our DFT code then ran HSE06 on both spins, each held at its own structure in r²SCAN. The higher spin's energy is VASP's for the closed shell plus our DFT code's difference, and its atoms' spins are our DFT code's, by Hirshfeld's partition. In HSE06 the triplet at −1 is 0.27 eV lower than the closed shell, and takes its place. No state with opposed spins and no net moment was sought.", "At a charge of −1, HSE06 leaves a force of 0.8 eV/Å, net of any in the perfect cell, on an atom, so that state might gain up to some tenths of an eV by relaxing.", "Each charge's spin was chosen at a k-point that splits degenerate levels, and in PBEsol unless another came close there or a triplet was run as above, so a higher one may be the true one. Only the nearest neighbours are listed, so longer bonds may be left out.", "The remaining notes are on the crystal's structure and ground state.", "The crystal lies 8 meV per atom above another structure of this formula, one built by analogy with a form of LiTa₃O₈, in space group C2/c."]}, "run_times": {"this_property": ["Our DFT code, r²SCAN single point (24 atoms, 48 k-points): 17 s on 4 vCPUs (Intel Xeon Platinum 8488C).", "Our DFT code, HSE06 single point with band energies (24 atoms, 3×3×3 k-mesh, bands at 3 k-points): 69 s on 16 vCPUs (Intel Xeon).", "Our DFT code, r²SCAN single point with band energies (24 atoms, 4×4×4 k-mesh, bands at 4 k-points): 18 s on 4 vCPUs (Intel Xeon).", "Our DFT code, r²SCAN DFPT Γ-point phonons, permittivity and Born charges with their ground state (24 atoms, 48 k-points, further k-points of its own for the field's response): 2.7 min on 4 vCPUs (Intel Xeon 6975P-C).", "pydefect, finite-size charge corrections, 16 runs: 2 to 4 s each on 4 vCPUs (AMD EPYC), summing to 42 s.", "Our DFT code, r²SCAN relaxation of a supercell's atoms, to compare its spins, 2 runs (96 atoms, 1 k-point): 3.5 min (2 steps) and 20 min (spin-polarised, 6 steps) on 4 vCPUs (Intel Xeon).", "Our DFT code, HSE06 single point of a supercell, to compare its spins, 2 runs (96 atoms, 1 k-point): 6.4 min and 14 min (spin-polarised) on 4 vCPUs (Intel Xeon).", "Its runs, timed or not, include those on the perfect crystal, and the semilocal search for the defect's structures."]}}